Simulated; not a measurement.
{"formula": "CaFeNiP2", "space_group": "I-4m2", "property": "magnetic ground state among collinear orders", "method": {"name": "r²SCAN", "program": "dft", "known_error": "On metals of V to Ni other than oxides and halides in our tests, it told rightly whether a magnet has a net moment or is an antiferromagnet in 82 of 96, made strong magnets' net moments 14% too large on average, and gave moments to 13 of 22 that have no magnetic order. Its competing phases and elements may have used any of our builds. Put on one zero, their energies agreed within 0.13 meV per atom in nine of ten, but about one magnetic run in fifty ended in another state."}, "notes": ["The moments are spins alone, and a site's is that within a sphere whose radius is about 0.4 of its atom's shortest bond.", "r²SCAN puts the magnetic metals Cr, Fe and Co too low in energy beside many of their compounds, so one that has been made can seem unstable, most of all where that element is among its competing phases.", "Plain r²SCAN's moments in the antiferromagnetic metals that we tested were about right where the measured ones are large, but 1 to 2 μB too high where those are about 2 μB or less. Plain r²SCAN also gives moments, small or large, to many metals that have no magnetic order."], "caution": "Some of these results are doubtful; see the notes after them.", "values": {"magnetic_order": "antiferromagnetic", "kind_of_order_is_decided_in_this_method": true, "net_moment_μB_per_formula_unit": 0.0, "site_moments_μB": {"Fe": [2.18, -2.18]}, "list_of_orders": [{"order": "the ground state's order (spins opposed in all of the Fe–Fe pairs at 3.88 Å, none at 5.49 Å and half at 5.52 Å)", "energy_meV_per_magnetic_atom": -64}, {"order": "parallel spins", "energy_meV_per_magnetic_atom": 0}, {"order": "spins opposed in none of the Fe–Fe pairs at 3.88 Å, none at 5.49 Å and all at 5.52 Å", "energy_meV_per_magnetic_atom": 13.4}, {"order": "spins opposed in half of the Fe–Fe pairs at 3.88 Å, all at 5.49 Å and half at 5.52 Å", "energy_meV_per_magnetic_atom": 61}]}, "structure": {"cell": {"a": 3.878, "c": 9.858}, "sites": [["Ca", "2a", 0, 0, 0], ["Fe", "2c", 0, 0.5, 0.25], ["Ni", "2d", 0, 0.5, 0.75], ["P", "4e", 0, 0, 0.3668]], "relaxed_in": "r²SCAN", "starting_structure": "a calculated one from the Open Quantum Materials Database"}, "ground_state": {"method": "r²SCAN", "program": "dft", "energy_above_hull_meV_per_atom": 3}, "notes_on_the_results": {"notes": ["By their coarse meshes of k-points, the list's energies can be several meV off.", "Spins are opposed in all of the Fe–Fe pairs at 3.88 Å and in none at 5.48 Å. The spins form alternating (110) layers, 2.7 Å apart.", "This is the lowest state found from nine collinear starts. The list's distances and energies, per Fe, are from rougher runs with fewer k-points, on the structure relaxed from parallel spins. With the two compared states relaxed and with the full k-points, this state lies 78 meV per Fe below parallel spins. The list leaves out the state without moments, which lies at +389."]}}